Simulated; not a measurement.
{"formula": "La4Ag5Sb7", "space_group": "I-42m", "property": "Mössbauer parameters", "of": {"nucleus": "121Sb"}, "method": {"name": "r²SCAN+rVV10", "program": "dft", "known_error": "In our tests its isomer shifts missed 16 measured ones by 0.5 mm/s on average, and its quadrupole couplings missed 83 measured ones of various elements, three of them Sb's, by 10% in the median."}, "notes": ["The parameters are for atoms at rest. Velocities are for the γ ray of 37.13 keV. The coupling is eQVzz, for the ground level's tabulated quadrupole moment Q of −543 mb (Stone, IAEA, INDC(NDS)-0833, 2021). A site's number counts its element's sites in the structure's order.", "The isomer shift is against InSb, from the density at the nucleus by a straight line that is fitted to the measured shifts of 16 sites. In our tests that line put InSb itself at +0.47 mm/s, and not at zero. How well it ranks similar crystals hasn't been tested.", "Spin–orbit coupling is left out, which can move the gradients at and beside Sb. In our tests it moved some heavy elements' by next to nothing, and Bi's in Bi₂Se₃ by over half."], "structure": {"cell": {"a": 6.179, "c": 21.835}, "sites": [["La", "8i", 0.2433, 0.2433, 0.3815], ["Ag", "2a", 0, 0, 0], ["Ag", "4d", 0, 0.5, 0.25], ["Ag", "4e", 0, 0, 0.2515], ["Sb", "2b", 0, 0, 0.5], ["Sb", "4c", 0, 0.5, 0], ["Sb", "8i", 0.245, 0.245, 0.1649]], "relaxed_in": "r²SCAN+rVV10", "starting_structure": "a calculated one from the Alexandria database"}, "values": {"sites": {"Sb1": {"isomer_shift_mm_per_s": -0.69, "quadrupole_coupling_mm_per_s": 18.41, "Vzz_1e21_V_per_m2": -42.0, "asymmetry": 0, "Vzz_axis": "along c"}, "Sb2": {"isomer_shift_mm_per_s": -0.41, "quadrupole_coupling_mm_per_s": 16.41, "Vzz_1e21_V_per_m2": -37.4, "asymmetry": 0.72, "Vzz_axis": "along c"}, "Sb3": {"isomer_shift_mm_per_s": 0.94, "quadrupole_coupling_mm_per_s": -5.51, "Vzz_1e21_V_per_m2": 12.6, "asymmetry": 0.14, "Vzz_axis": "at 53° to its shortest bond (to Ag)"}}, "mean_isomer_shift_mm_per_s": 0.32}, "ground_state": {"method": "r²SCAN+rVV10", "program": "dft", "energy_above_hull_meV_per_atom": 44, "magnetic_order": "none"}, "notes_on_the_results": {"notes": ["By Löwdin's projections, Sb1's valence shell holds 1.63 s and 3.37 p electrons, of which the p orbital along the axis of Vzz holds 1.39 electrons, and the two across it 0.99 each on average; Sb2's valence shell holds 1.66 s and 3.59 p electrons, of which the p orbital along the axis of Vzz holds 1.39 electrons, and the two across it 1.10 each on average; Sb3's valence shell holds 1.58 s and 3.92 p electrons, of which the p orbital along the axis of Vzz holds 1.30 electrons, and the two across it 1.31 each on average. These counts move charge from anions to cations, so they compare only between sites with like neighbours, and to about 0.03 electron. In our tests such counts followed large changes of a gradient, but not always those of about 10%. In a few test crystals an s electron was worth about −19 mm/s of shift, and a p electron +1."]}, "run_times": {"this_property": ["r²SCAN+rVV10 single point with electric field gradients, 2 runs (16 atoms): 23 s (243 k-points) and 40 s (512 k-points) on 16 vCPUs (AMD EPYC).", "r²SCAN+rVV10 single point (16 atoms, 243 k-points): 32 s on 16 vCPUs (AMD EPYC).", "Together these used 25 vCPU-minutes."]}}